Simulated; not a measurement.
{"formula": "V3Ir2Pt", "space_group": "P4/mmm", "property": "magnetic moments under pressure", "method": {"name": "r²SCAN, from cells of slightly less and more volume with the shape and atoms relaxed, at 0 K", "program": "dft", "known_error": "In our tests of r²SCAN on three strongly magnetic metals, the net moment's fall with pressure was within 12% of the measured one in two of them, but three times too small in YFe₂, and in 29 crystals whose d ln m/d ln V was 1 or more, another meta-GGA found no magnetic order in half, and typically differed by a factor of two in the rest."}, "notes": ["The values leave out spin–orbit coupling."], "caution": "The crystal's structure or ground state is in some doubt; see the notes after the results.", "structure": {"cell": {"a": 2.727, "c": 11.166}, "sites": [["V", "1a", 0, 0, 0], ["V", "2g", 0, 0, 0.3263], ["Ir", "2h", 0.5, 0.5, 0.1637], ["Pt", "1d", 0.5, 0.5, 0.5]], "relaxed_in": "r²SCAN", "starting_structure": "a calculated one from the Alexandria database"}, "values": {"log_moment_slope_with_log_volume": 8.94, "hydrostatic_bulk_modulus_GPa": 260}, "ground_state": {"method": "r²SCAN", "program": "dft", "energy_above_hull_meV_per_atom": 46, "magnetic_order": "antiferromagnetic"}, "notes_on_the_results": {"notes": ["With 2% less and more volume (steps of 0.02 in ln V), and the shape and atoms relaxed, in the same magnetic order, the pressure changes by +5.42 and −5.00 GPa, which is a bulk modulus of 260 GPa. Each 1% of volume changes a by 0.36% and c by 0.28%.", "The integral of the spin density's size, which is 0.24 μB per atom, changes by −19.81% when squeezed and by +15.96% when stretched, so d ln m/d ln V is 8.94.", "The remaining notes are on the crystal's structure and ground state.", "DFT often gives a metal weak moments that the real one lacks, so this one's may not be real."]}, "run_times": {"this_property": ["r²SCAN relaxation in a fixed cell, 7 runs (12 atoms, 675 k-points, spin-polarised): from 28 s (1 step) to 46 s (3 steps) on 16 vCPUs (AMD EPYC), summing to 4.4 min."]}}